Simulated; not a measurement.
{"formula": "BaAu5Sn2", "space_group": "Immm", "property": "Bader charges", "method": {"name": "r²SCAN, with Bader's analysis of the density", "program": "our DFT code", "known_error": "In our tests on over 100 crystals, our DFT code's and VASP's mean charges of an element differed by 0.01 e in the median, and by about 0.3 e at most, in perchlorates, where our DFT code's match a calculation with all the electrons."}, "notes": ["Sites are numbered by element in the order of the structure's list, and are given only where an element's atoms differ by 0.05 e or more.", "A Bader charge is not an oxidation state: in a salt it's usually smaller, and in an alloy it also counts how the atoms share the space.", "Our own script averages the atoms' charges, and gives any maximum of the density on a bond between two like atoms of a non-metal or metalloid to those atoms.", "Electrons between the atoms, as in an electride, count as an atom's unless the density has a maximum there.", "The values leave out spin–orbit coupling."], "caution": "The crystal's structure or ground state is in some doubt; see the notes after the results.", "structure": {"cell": {"a": 4.589, "b": 7.356, "c": 11.157}, "sites": [["Ba", "2a", 0, 0, 0], ["Au", "2d", 0.5, 0, 0.5], ["Au", "8l", 0, 0.1887, 0.3712], ["Sn", "4j", 0.5, 0, 0.2555]], "relaxed_in": "r²SCAN", "starting_structure": "a calculated one from the Alexandria database"}, "values": {"mean_charges_e": {"Ba": 1.38, "Au": -0.53, "Sn": 0.62}, "charges_of_unlike_sites_e": {"Au1": -0.37, "Au2": -0.56}, "mean_basin_volumes_Å3": {"Ba": 26.5, "Au": 24.0, "Sn": 20.9}}, "ground_state": {"method": "r²SCAN", "program": "our DFT code", "energy_above_hull_meV_per_atom": 25, "magnetic_order": "none"}, "notes_on_the_results": {"notes": ["The remaining notes are on the crystal's structure and ground state.", "The crystal lies 25 meV per atom above another structure of this formula, one built by analogy with a form of BaAu₅Ge₂, in space group Pnma."]}, "run_times": {"this_property": ["Our DFT code, r²SCAN single point with Bader charges (8 atoms, 540 k-points): 34 s on 4 vCPUs (AMD EPYC)."]}}